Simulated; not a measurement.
{"formula": "Eu(C6H10P2O8N2)(NO3)", "space_group": "C2/c", "property": "a calculation that gave no result", "of": {"calculation": "the spins' linear response", "settings": {"transition": "Néel", "functional": "r2SCAN+U"}}, "method": {"name": "the spins' linear response, for the crystal as relaxed in r²SCAN+rVV10", "program": "dft"}, "notes": ["The remaining notes are on the crystal's structure and ground state.", "r²SCAN puts Eu's filled 4f levels too high, which narrows the gap of a compound of divalent Eu or closes it, and its volume can be 5% too small. It also binds trivalent Eu too weakly, by about 0.6 eV for each Eu atom beyond its usual error, in our test against measurement.", "Beside the open 4f shell of trivalent Ce, Eu or Yb, the gap in r²SCAN+rVV10 usually opens at the 4f levels, and was 4 to 8 times too narrow in our tests on five oxides.", "r²SCAN+rVV10 can choose the wrong magnetic order, or give one to a crystal that really has none."], "caution": "The crystal's structure or ground state is in some doubt; see the notes after the results.", "structure": {"cell": {"a": 13.621, "b": 10.702, "c": 9.959, "beta": 108.31}, "sites": [["Eu", "4e", 0, 0.1346, 0.25], ["C", "8f", 0.1416, 0.2377, 0.9236], ["C", "8f", 0.1796, 0.2555, 0.697], ["C", "8f", 0.1815, 0.2365, 0.0815], ["P", "8f", 0.1549, 0.0999, 0.6197], ["O", "4e", 0, 0.5371, 0.25], ["O", "8f", 0.0649, 0.3609, 0.3462], ["O", "8f", 0.0772, 0.0354, 0.6741], ["O", "8f", 0.1166, 0.2244, 0.1447], ["O", "8f", 0.1294, 0.1144, 0.4618], ["O", "8f", 0.2386, 0.4723, 0.3188], ["N", "4e", 0, 0.4223, 0.25], ["N", "8f", 0.2182, 0.2507, 0.8511], ["H", "8f", 0.0871, 0.3157, 0.8932], ["H", "8f", 0.0976, 0.1513, 0.89], ["H", "8f", 0.1084, 0.3103, 0.6644], ["H", "8f", 0.1822, 0.4353, 0.3476], ["H", "8f", 0.2364, 0.3027, 0.6583]], "relaxed_in": "r²SCAN+rVV10", "starting_structure": "a measured one from the Crystallography Open Database"}, "ground_state": {"method": "r²SCAN+rVV10", "program": "dft", "energy_above_hull_meV_per_atom": 301, "magnetic_order": "antiferromagnetic"}, "notes_on_the_results": {"notes": ["The calculation in r²SCAN+U (U = 5.4 eV on Eu) gave no ordering temperature. Its cell's response is too large for what a run is given here, even on a coarser k-mesh, so there are no values.", "The remaining notes are on the crystal's structure and ground state.", "Its Eu has a moment of about 6 μB, which marks it as trivalent, or nearly so. The real trivalent ion has no moment in its ground state, since its orbital moment, which is left out here, cancels its spin. r²SCAN+rVV10 also puts its one empty majority-spin 4f level at or just above the Fermi level, which closes any real gap or makes it far too narrow.", "In its magnetic order, a distortion strains the crystal by up to 0.6% and shifts atoms by up to 0.05 Å, which is averaged out in the structure that is given."]}, "run_times": {"this_calculation": ["r²SCAN+U single point (132 atoms, 18 k-points, spin-polarised, light settings): 58 s on 16 vCPUs (AMD EPYC).", "r²SCAN+U single point with exchange couplings, out of memory, 3 runs (132 atoms, spin-polarised): from 21 s (12 k-points) to 32 s (6 k-points) on 16 vCPUs (AMD EPYC), summing to 76 s.", "Together these used 36 vCPU-minutes."]}}